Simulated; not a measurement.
{"series": "Core levels of the products of the adsorption of ClF3 on Ge(100)", "what_changes": "how the surface is ended", "about": "These values are gathered from the members' own records, and the series may have further members that aren't given here. A pair of members is compared in the methods that have both. The methods disagree on it if two put it in opposite orders, each by more than any stated margin, and it's otherwise too close to tell if one is within that margin. Signs are counted likewise. A percentage is null where the mean size is within the margin. Agreement between methods doesn't show that they're right.", "quantities": [{"quantity": "Cl 2p3/2 binding energy from the clean face's vacuum level, in eV", "methods_and_checks": ["Plane-wave PAW DFT in VASP 6.6.1, as the difference of total energies with and without a core hole, corrected on a surface for the hole's periodic images. Each functional takes the same structure, which r²SCAN+rVV10 in our DFT code relaxed, mostly from a learned potential's proposal. Each element's binding energies are tied to one measured line, so the functionals' agreement on their size shows little, and it's their changes between members that test them. The runs have a frozen core, and on our test molecules r²SCAN's 2p shifts of Al, Si, P and S were on average 6 to 7% larger than all-electron PySCF's, by up to 0.6 eV, and some metals' were off by as large a share or more. A small shift whose initial- and final-state parts nearly cancel can be off by a larger one. A member with unlike atoms of an element gives the sort that its note names. Unless the quantity names an element, that atom can be of another element from one member to the next, as the one that binds comes first. Outside metals each face has its own zero, its vacuum level, so a change of binding energy between faces includes that of their potentials, and spectra wouldn't show it as it stands. Members can differ in their site and coverage, and their own records have the known errors."], "members": [{"member": "bare Ge(100), with buckled dimers (p(2×2))", "note": "2p3/2 of Cl, bonded to Ge of the surface", "r²SCAN": 203.06, "HSE06": 203.0, "PBEsol": 203.04}, {"member": "Ge(100)-(2×1), with one H on each dimer atom", "note": "2p3/2 of Cl in ClFH, bonded to H and F; its own record has a doubt. Its energy was slow to settle, probably as electrons drifted into a level that the hole pulls down, so every functional's value may include some or all of that transfer.", "r²SCAN": 203.79, "HSE06": 204.07, "PBEsol": 203.77}, {"member": "Ge(100)-(2×1), with one OH and one H on each dimer, and every OH on the same side of the row", "note": "2p3/2 of Cl in ClF (which has no bond to the surface), bonded to F; its own record has a doubt. Its energy was slow to settle, probably as electrons drifted into a level that the hole pulls down, so every functional's value may include some or all of that transfer.", "r²SCAN": 204.22, "HSE06": 204.77, "PBEsol": 204.11}], "agreement": {"margin": 0.1, "all methods": {"on_each_member's_sign": {"agree": 3, "disagree": 0}, "on_each_pair's_order": {"agree": 3, "disagree": 0}}, "HSE06 against r²SCAN": {"on_each_member's_sign": {"agree": 3, "disagree": 0}, "on_each_pair's_order": {"agree": 3, "disagree": 0}, "mean_difference": 0.257, "mean_absolute_difference_as_percent_of_the_mean_size": 0.1, "mean_absolute_difference_in_changes_between_members_as_percent_of_their_mean_size": 52.6}, "PBEsol against r²SCAN": {"on_each_member's_sign": {"agree": 3, "disagree": 0}, "on_each_pair's_order": {"agree": 3, "disagree": 0}, "mean_difference": -0.05, "mean_absolute_difference_as_percent_of_the_mean_size": 0.0, "mean_absolute_difference_in_changes_between_members_as_percent_of_their_mean_size": 7.8}}}, {"quantity": "shift from free ClF3's Cl bonded to 3 F, in eV", "methods_and_checks": ["Plane-wave PAW DFT in VASP 6.6.1, as the difference of total energies with and without a core hole, corrected on a surface for the hole's periodic images. Each functional takes the same structure, which r²SCAN+rVV10 in our DFT code relaxed, mostly from a learned potential's proposal. Each element's binding energies are tied to one measured line, so the functionals' agreement on their size shows little, and it's their changes between members that test them. The runs have a frozen core, and on our test molecules r²SCAN's 2p shifts of Al, Si, P and S were on average 6 to 7% larger than all-electron PySCF's, by up to 0.6 eV, and some metals' were off by as large a share or more. A small shift whose initial- and final-state parts nearly cancel can be off by a larger one. A member with unlike atoms of an element gives the sort that its note names. Unless the quantity names an element, that atom can be of another element from one member to the next, as the one that binds comes first. Outside metals each face has its own zero, its vacuum level, so a change of binding energy between faces includes that of their potentials, and spectra wouldn't show it as it stands. Members can differ in their site and coverage, and their own records have the known errors."], "members": [{"member": "bare Ge(100), with buckled dimers (p(2×2))", "note": "2p3/2 of Cl, bonded to Ge of the surface; counted from free ClF3's Cl bonded to 3 F", "r²SCAN": -9.73, "HSE06": -10.12, "PBEsol": -9.53}, {"member": "Ge(100)-(2×1), with one H on each dimer atom", "note": "2p3/2 of Cl in ClFH, bonded to H and F; counted from free ClF3's Cl bonded to 3 F; its own record has a doubt. Its energy was slow to settle, probably as electrons drifted into a level that the hole pulls down, so every functional's value may include some or all of that transfer.", "r²SCAN": -9.0, "HSE06": -9.05, "PBEsol": -8.81}, {"member": "Ge(100)-(2×1), with one OH and one H on each dimer, and every OH on the same side of the row", "note": "2p3/2 of Cl in ClF (which has no bond to the surface), bonded to F; counted from free ClF3's Cl bonded to 3 F; its own record has a doubt. Its energy was slow to settle, probably as electrons drifted into a level that the hole pulls down, so every functional's value may include some or all of that transfer.", "r²SCAN": -8.57, "HSE06": -8.34, "PBEsol": -8.47}], "agreement": {"margin": 0.1, "all methods": {"on_each_member's_sign": {"agree": 3, "disagree": 0}, "on_each_pair's_order": {"agree": 3, "disagree": 0}}, "HSE06 against r²SCAN": {"on_each_member's_sign": {"agree": 3, "disagree": 0}, "on_each_pair's_order": {"agree": 3, "disagree": 0}, "mean_difference": -0.07, "mean_absolute_difference_as_percent_of_the_mean_size": 2.5, "mean_absolute_difference_in_changes_between_members_as_percent_of_their_mean_size": 53.4}, "PBEsol against r²SCAN": {"on_each_member's_sign": {"agree": 3, "disagree": 0}, "on_each_pair's_order": {"agree": 3, "disagree": 0}, "mean_difference": 0.163, "mean_absolute_difference_as_percent_of_the_mean_size": 1.8, "mean_absolute_difference_in_changes_between_members_as_percent_of_their_mean_size": 8.6}}}, {"quantity": "F 1s binding energy from the clean face's vacuum level, in eV", "methods_and_checks": ["Plane-wave PAW DFT in VASP 6.6.1, as the difference of total energies with and without a core hole, corrected on a surface for the hole's periodic images. Each functional takes the same structure, which r²SCAN+rVV10 in our DFT code relaxed, mostly from a learned potential's proposal. Each element's binding energies are tied to one measured line, so the functionals' agreement on their size shows little, and it's their changes between members that test them. The runs have a frozen core, and on our test molecules r²SCAN's 2p shifts of Al, Si, P and S were on average 6 to 7% larger than all-electron PySCF's, by up to 0.6 eV, and some metals' were off by as large a share or more. A small shift whose initial- and final-state parts nearly cancel can be off by a larger one. A member with unlike atoms of an element gives the sort that its note names. Unless the quantity names an element, that atom can be of another element from one member to the next, as the one that binds comes first. Outside metals each face has its own zero, its vacuum level, so a change of binding energy between faces includes that of their potentials, and spectra wouldn't show it as it stands. Members can differ in their site and coverage, and their own records have the known errors."], "members": [{"member": "bare Ge(100), with buckled dimers (p(2×2))", "note": "1s of F, bonded to Ge of the surface", "r²SCAN": 688.79, "HSE06": 688.68, "PBEsol": 688.78}, {"member": "Ge(100)-(2×1), with one H on each dimer atom", "note": "1s of F, bonded to Ge of the surface; the mean of 1 at 688.67 and 1 at 689.10 in r²SCAN", "r²SCAN": 688.88, "HSE06": 688.79, "PBEsol": 688.86}, {"member": "Ge(100)-(2×1), with one OH and one H on each dimer, and every OH on the same side of the row", "note": "1s of F, bonded to Ge of the surface; the mean of 1 at 688.83 and 1 at 689.35 in r²SCAN", "r²SCAN": 689.09, "HSE06": 689.03, "PBEsol": 689.08}], "agreement": {"margin": 0.1, "all methods": {"on_each_member's_sign": {"agree": 3, "disagree": 0}, "on_each_pair's_order": {"agree": 2, "disagree": 0, "too_close_to_tell": 1}}, "HSE06 against r²SCAN": {"on_each_member's_sign": {"agree": 3, "disagree": 0}, "on_each_pair's_order": {"agree": 2, "disagree": 0, "too_close_to_tell": 1}, "mean_difference": -0.0867, "mean_absolute_difference_as_percent_of_the_mean_size": 0.0, "mean_absolute_difference_in_changes_between_members_as_percent_of_their_mean_size": 16.7}, "PBEsol against r²SCAN": {"on_each_member's_sign": {"agree": 3, "disagree": 0}, "on_each_pair's_order": {"agree": 2, "disagree": 0, "too_close_to_tell": 1}, "mean_difference": -0.0133, "mean_absolute_difference_as_percent_of_the_mean_size": 0.0, "mean_absolute_difference_in_changes_between_members_as_percent_of_their_mean_size": 3.3}}}, {"quantity": "shift from free ClF3's F bonded to Cl, in eV", "methods_and_checks": ["Plane-wave PAW DFT in VASP 6.6.1, as the difference of total energies with and without a core hole, corrected on a surface for the hole's periodic images. Each functional takes the same structure, which r²SCAN+rVV10 in our DFT code relaxed, mostly from a learned potential's proposal. Each element's binding energies are tied to one measured line, so the functionals' agreement on their size shows little, and it's their changes between members that test them. The runs have a frozen core, and on our test molecules r²SCAN's 2p shifts of Al, Si, P and S were on average 6 to 7% larger than all-electron PySCF's, by up to 0.6 eV, and some metals' were off by as large a share or more. A small shift whose initial- and final-state parts nearly cancel can be off by a larger one. A member with unlike atoms of an element gives the sort that its note names. Unless the quantity names an element, that atom can be of another element from one member to the next, as the one that binds comes first. Outside metals each face has its own zero, its vacuum level, so a change of binding energy between faces includes that of their potentials, and spectra wouldn't show it as it stands. Members can differ in their site and coverage, and their own records have the known errors."], "members": [{"member": "bare Ge(100), with buckled dimers (p(2×2))", "note": "1s of F, bonded to Ge of the surface; counted from free ClF3's F bonded to Cl (the mean of 3 such atoms, at 693.16 eV in r²SCAN, which lie from 692.35 to 694.77)", "r²SCAN": -4.37, "HSE06": -4.44, "PBEsol": -4.39}, {"member": "Ge(100)-(2×1), with one H on each dimer atom", "note": "1s of F, bonded to Ge of the surface; the mean of 1 at -4.49 and 1 at -4.06 in r²SCAN; counted from free ClF3's F bonded to Cl (the mean of 3 such atoms, at 693.16 eV in r²SCAN, which lie from 692.35 to 694.77)", "r²SCAN": -4.28, "HSE06": -4.32, "PBEsol": -4.32}, {"member": "Ge(100)-(2×1), with one OH and one H on each dimer, and every OH on the same side of the row", "note": "1s of F, bonded to Ge of the surface; the mean of 1 at -4.33 and 1 at -3.81 in r²SCAN; counted from free ClF3's F bonded to Cl (the mean of 3 such atoms, at 693.16 eV in r²SCAN, which lie from 692.35 to 694.77)", "r²SCAN": -4.07, "HSE06": -4.08, "PBEsol": -4.09}], "agreement": {"margin": 0.1, "all methods": {"on_each_member's_sign": {"agree": 3, "disagree": 0}, "on_each_pair's_order": {"agree": 2, "disagree": 0, "too_close_to_tell": 1}}, "HSE06 against r²SCAN": {"on_each_member's_sign": {"agree": 3, "disagree": 0}, "on_each_pair's_order": {"agree": 2, "disagree": 0, "too_close_to_tell": 1}, "mean_difference": -0.04, "mean_absolute_difference_as_percent_of_the_mean_size": 0.9, "mean_absolute_difference_in_changes_between_members_as_percent_of_their_mean_size": 20.0}, "PBEsol against r²SCAN": {"on_each_member's_sign": {"agree": 3, "disagree": 0}, "on_each_pair's_order": {"agree": 2, "disagree": 0, "too_close_to_tell": 1}, "mean_difference": -0.0267, "mean_absolute_difference_as_percent_of_the_mean_size": 0.6, "mean_absolute_difference_in_changes_between_members_as_percent_of_their_mean_size": 6.7}}}, {"quantity": "shift from the substrate's own line, of a surface atom that the species has changed, in eV", "methods_and_checks": ["Plane-wave PAW DFT in VASP 6.6.1, as the difference of total energies with and without a core hole, corrected on a surface for the hole's periodic images. Each functional takes the same structure, which r²SCAN+rVV10 in our DFT code relaxed, mostly from a learned potential's proposal. Each element's binding energies are tied to one measured line, so the functionals' agreement on their size shows little, and it's their changes between members that test them. The runs have a frozen core, and on our test molecules r²SCAN's 2p shifts of Al, Si, P and S were on average 6 to 7% larger than all-electron PySCF's, by up to 0.6 eV, and some metals' were off by as large a share or more. A small shift whose initial- and final-state parts nearly cancel can be off by a larger one. A member with unlike atoms of an element gives the sort that its note names. Unless the quantity names an element, that atom can be of another element from one member to the next, as the one that binds comes first. Outside metals each face has its own zero, its vacuum level, so a change of binding energy between faces includes that of their potentials, and spectra wouldn't show it as it stands. Members can differ in their site and coverage, and their own records have the known errors."], "members": [{"member": "bare Ge(100), with buckled dimers (p(2×2))", "note": "3d5/2 of surface Ge bonded to 3 Ge, and to F of the species", "r²SCAN": 0.68, "HSE06": 0.71, "PBEsol": 0.61}, {"member": "Ge(100)-(2×1), with one H on each dimer atom", "note": "3d5/2 of surface Ge bonded to H and 2 Ge, and to F of the species", "r²SCAN": 1.05, "HSE06": 1.07, "PBEsol": 0.93}, {"member": "Ge(100)-(2×1), with one OH and one H on each dimer, and every OH on the same side of the row", "note": "3d5/2 of surface Ge bonded to H and 2 Ge, and to F of the species", "r²SCAN": 0.72, "HSE06": 0.73, "PBEsol": 0.63}], "agreement": {"margin": 0.1, "all methods": {"on_each_member's_sign": {"agree": 3, "disagree": 0}, "on_each_pair's_order": {"agree": 2, "disagree": 0, "too_close_to_tell": 1}}, "HSE06 against r²SCAN": {"on_each_member's_sign": {"agree": 3, "disagree": 0}, "on_each_pair's_order": {"agree": 2, "disagree": 0, "too_close_to_tell": 1}, "mean_difference": 0.02, "mean_absolute_difference_as_percent_of_the_mean_size": 2.4, "mean_absolute_difference_in_changes_between_members_as_percent_of_their_mean_size": 5.4}, "PBEsol against r²SCAN": {"on_each_member's_sign": {"agree": 3, "disagree": 0}, "on_each_pair's_order": {"agree": 2, "disagree": 0, "too_close_to_tell": 1}, "mean_difference": -0.0933, "mean_absolute_difference_as_percent_of_the_mean_size": 11.4, "mean_absolute_difference_in_changes_between_members_as_percent_of_their_mean_size": 13.5}}}]}